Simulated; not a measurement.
{"formula": "PdH", "space_group": "Fm-3m", "property": "relaxed structure and ground state", "method": {"name": "r²SCAN+rVV10", "program": "dft", "in_general": "The crystal is relaxed with density functional theory in a plane-wave PAW code, using r²SCAN+rVV10, with spin. That is r²SCAN, a meta-GGA functional, with the nonlocal rVV10 term for dispersion forces. DFT starts from a learned potential's guess (PET-MAD or PET-OMat) where that lies near the starting structure, and from the starting structure too where the guess goes far. A few collinear magnetic orders are tried wherever a moment survives, and the relaxation keeps the starting symmetry unless such an order lowers it. All this is at 0 K, for perfectly ordered crystals, without zero-point energy, spin–orbit coupling or a Hubbard U."}, "values": {"volume_Å3_per_atom": 8.52, "density_g_per_cm3": 10.47, "formation_energy_eV_per_atom": -0.077, "cohesive_energy_eV_per_atom": 3.47, "band_gap_eV": 0.0, "magnetic_order": "none"}, "structure": {"cell": {"a": 4.085}, "sites": [["Pd", "4a", 0, 0, 0], ["H", "4b", 0.5, 0.5, 0.5]], "relaxed_in": "r²SCAN+rVV10", "starting_structure": "a measured one from the Crystallography Open Database", "before_relaxation": {"space_group": "Fm-3m", "cell": {"a": 4.085}, "sites": [["Pd", "4a", 0, 0, 0], ["H", "4b", 0.5, 0.5, 0.5]]}}, "measured": ["Measured at an unlisted temperature: a = 4.085 Å (Schirber and Morosin, Physical Review B 12, 117, 1975; COD 1539199). The relaxed volume is the same."], "notes_on_the_results": {"notes": ["Relaxed PdH: space group Fm-3m, 2 atoms in the primitive cell, 8.52 Å³ per atom, 10.47 g/cm³", "Neighbours: Pd has 6 H at 2.04 Å and 12 Pd at 2.89 Å [PdH₆ octahedron]. H has 6 Pd at 2.04 Å.", "Formation energy: −0.077 eV per atom, from fcc Pd (space group Fm-3m, ferromagnetic in r²SCAN+rVV10, unlike the real metal; the moments lower it by about 10 meV per atom) and H₂ molecules.", "Magnetism: no moments. No lower state came from starting with parallel spins. The first, coarse run had moments, which died in the relaxation.", "Band gap (r²SCAN+rVV10): none, so it is a metal. The density of states at the Fermi level, averaged over about 0.1 eV, is 0.22 per eV per atom."]}, "run_times": {"this_calculation": ["r²SCAN+rVV10 single point, 4 runs (2 atoms): from 3 s (15×15×15 k-mesh, spin-polarised, light settings) to 9 s (8×8×8 k-mesh, spin-polarised) on 4 vCPUs, summing to 24 s.", "r²SCAN+rVV10 relaxation, 3 runs (2 atoms): from 5 s (23×23×23 k-mesh, 3 steps) to 16 s (17×17×17 k-mesh, spin-polarised, 5 steps) on 4 vCPUs, summing to 36 s.", "r²SCAN+rVV10 single point with band energies (2 atoms, 14×14×14 k-mesh, bands at 376 k-points): 9 s on 4 vCPUs (Intel Xeon).", "Together these used 4.6 vCPU-minutes."]}}